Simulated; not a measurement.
{"formula": "Na3Y2PuS6", "space_group": "C2/m", "property": "band gap", "method": {"name": "HSE06, without phonons or spin–orbit coupling", "program": "dft", "known_error": "We have no test on such magnets, and in our tests on four magnetic dioxides of actinides HSE06 missed the measured gap by 0.3 eV on average."}, "notes": ["The least direct gap is taken within one spin.", "Spin–orbit coupling, which is left out, splits a partly filled f shell, and may change this gap markedly.", "Coordinates of k are in the reciprocal axes of the conventional cell.", "The remaining notes are on the crystal's structure and ground state.", "A partly filled 5f shell has several states in r²SCAN, and a calculation can end in one that is up to 0.1 eV per atom above the lowest, with another gap and another ranking of the magnetic orders.", "r²SCAN puts the filled 5f levels of plutonium too high and the empty ones too low, so the real gap may be much wider than r²SCAN's.", "r²SCAN can choose the wrong magnetic order, or give one to a crystal that really has none."], "caution": "The crystal's structure or ground state is in some doubt; see the notes after the results.", "values": {"band_gap_eV": 2.45, "gap_type": "indirect", "valence_top_at": "Γ", "conduction_bottom_at": "zone-boundary point k = (0, 1, 0)", "least_direct_gap_eV": 2.77, "least_direct_gap_at": "zone-boundary point k = (0, 1, 0)", "band_gap_with_spin_orbit_eV": null}, "structure": {"cell": {"a": 6.968, "b": 12.029, "c": 7.002, "beta": 109.35}, "sites": [["Na", "2a", 0, 0, 0], ["Na", "4g", 0, 0.3334, 0], ["Y", "4h", 0, 0.1666, 0.5], ["Pu", "2d", 0, 0.5, 0.5], ["S", "4i", 0.2375, 0, 0.7301], ["S", "8j", 0.2458, 0.3309, 0.729]], "relaxed_in": "r²SCAN", "starting_structure": "a calculated one from the Alexandria database"}, "ground_state": {"method": "r²SCAN", "program": "dft", "energy_above_hull_meV_per_atom": 1, "band_gap_eV": 0.98, "band_gap_with_spin_orbit_eV": 0.85, "magnetic_order": "ferromagnetic", "kind_of_order_is_decided_in_this_method": false}, "notes_on_the_results": {"notes": ["Both edges belong to the majority spin.", "HSE06 with spin–orbit coupling isn't set up here for magnets. The change that the coupling makes in r²SCAN would leave a gap of 2.32 eV, but what it does to this partly filled shell there needn't hold in HSE06.", "The remaining notes are on the crystal's structure and ground state.", "The ground state's moments on plutonium are the spins alone, without the orbital moments that spin–orbit coupling brings. The real moments on plutonium, and their order, may be quite different, or they may vanish.", "The magnetic order is undecided, since the lowest states are too close to rank with confidence."]}, "run_times": {"this_property": ["HSE06 single point with band energies, 2 runs (12 atoms, 3×3×3 k-mesh, bands at 8 k-points, spin-polarised): 5.3 to 6.0 min each on 16 vCPUs (Intel Xeon).", "PBEsol+U single point, 2 runs (12 atoms, 12 k-points, spin-polarised): 13 to 15 s each on 4 vCPUs.", "PBEsol+U search for the lowest filling of the orbitals (12 atoms, 12 k-points, spin-polarised, light settings): 52 s on 4 vCPUs (Intel Xeon).", "Together these used 3.1 vCPU-hours."]}}